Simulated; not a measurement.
{"reaction": "Ti(NMe2)4 + H2O → Ti(NMe2)3(OH) + HNMe2", "what": "Exchange of NMe2 in tetrakis(dimethylamido)titanium (TDMAT) with H2O, in the gas", "ligands": {"NMe2": "dimethylamido", "OH": "hydroxo"}, "about": "Each species is calculated as one uncharged molecule in vacuum, in its lowest form found, whatever its form in a real solid, liquid or vapour. Molecules are chosen to fill series, and some have never been made.", "series": ["Exchange of NMe2 in M(NMe2)4 with H2O, in the gas", "Exchange of X in TiX4 with H2O, in the gas", "Exchange of NMe2 in Ti(NMe2)4 with a co-reactant, in the gas"], "method": {"program": "The DFT code, in Gaussian basis sets, with all electrons and scalar relativity (X2C).", "structures": "Shapes, conformers and spins were searched with the learned potential OrbMol-v2. The lowest few of each spin were then relaxed in PBE0-D3(BJ), which also gave the harmonic vibrations. That used x2c-TZVPPall on C and H, and the energies' basis on other atoms.", "energies": "Single points on those structures, each with a search for lower electronic states, in x2c-TZVPPall (quadruple zeta from K on) with added diffuse functions, and with no counterpoise correction. Open shells are unrestricted, and so is a singlet where that lowers it. Each species has the spin that is lowest in ωB97M-V, which is the main method. ωB97M(2) is a double hybrid.", "CCSD(T)": "On restricted Hartree–Fock orbitals, in x2c-TZVPPall, plus MP2's change on going to x2c-QZVPPall with added diffuse functions. Hf to Hg instead have cc-pwCVTZ-PP and cc-pwCVQZ-PP, with core potentials. The valence is correlated, with any shells just under it, and the rest is frozen. It isn't extrapolated to a complete basis.", "thermal_terms": "An ideal gas at 1 bar, of rigid rotors with PBE0-D3(BJ)'s unscaled harmonic vibrations. The entropy of modes under about 100 cm⁻¹ is damped by Grimme's formula. Only one conformer counts, so entropies and free energies of floppy molecules are rough. All the methods share these terms, and the spin–orbit shift.", "charges_and_bond_orders": "Intrinsic charges and spin populations come from the DFT code's own form of intrinsic atomic orbitals, and bond orders are Wiberg–Mayer indices in similar orbitals.", "spin_orbit_coupling": "Only degenerate radicals' first-order lowering is counted, from their PBE0 orbitals, or for a free atom from the DFT code's built-in PBE atom."}, "check_against_measurements": "This reaction counts as unchecked, as the check had too few cases like it. On 30 measured exchange enthalpies (nearly all the mean, per ligand, of replacing all of a centre's halides, methyls or hydrides with HF or water), ωB97M-V is off by a mean of 5 kJ/mol (11%), and passes the marks that were set beforehand.", "check_of_the_search": "Of 139 random reactions that were searched again, with 2.5 times the effort and other random starts, 0 of 263 species and 2 of 32 saddles came out over 4 kJ/mol lower. The largest fall in a barrier was 41 kJ/mol (13%). The reaction enthalpies moved by a mean of 0.1 kJ/mol (0.04%). That leaves out 1 whose repeat hadn't ended.", "products_less_reactants": {"enthalpy_at_298_K_kJ_per_mol": {"ωB97M-V": -52.5, "PBE0-D3(BJ)": -47.5, "r²SCAN-D4": -52.8, "ωB97M(2)": -49.3, "CCSD(T)": -43.9}, "agreement": "The 5 values agree on its sign. They span 9 kJ/mol, or 17% of ωB97M-V's.", "its_parts_kJ_per_mol": {"ωB97M-V electronic energy": -55.3, "spin–orbit shift": 0.0, "PBE0-D3(BJ) zero-point energy": 6.4, "heating to 298 K": -3.6}, "PBE0-D3(BJ)_entropy_at_298_K_J_per_mol_K": 38, "ωB97M-V_Gibbs_energy_at_1_bar_kJ_per_mol": {"298 K": -64, "500 K": -73, "700 K": -82}, "D3(BJ)_dispersion's_part_of_PBE0's_value_kJ_per_mol": 14.5}, "barrier": {"path": "One step, in the reactant's spin, in which one molecule of the co-reactant binds to the centre, and passes a hydrogen to the leaving ligand's donor atom. No other mechanism was searched, and one may be faster. Any complex of the two reactants isn't calculated here. Where a Lewis acid meets a base such as NH3 or H2O, the barrier from their complex can be higher by 100 kJ/mol or more.", "search": "It's the lowest found in 40 tries with the learned potential OrbMol-v2, refined in PBE0-D3(BJ). Only the potential's own saddle, which lies close by, was followed downhill to both sides.", "check_against_measurements": "This kind of step is unchecked, as the check had no such case. A check on 9 measured activation energies (of β-hydride elimination from alkyls of B, Al and Ga, and of the decay of SiH4, Si2H6 and GeH4) missed its marks, as only 5 gave a saddle in PBE0. With ωB97M-V added for such saddles, 9 of the same cases give one, and ωB97M-V is off by a mean of 10 kJ/mol (6.3%), and most on Si2H6, whose saddle lies under its products. Its changes between like molecules are 83% off, and too few are clear for a verdict.", "from_the_separate_reactants_to_the_saddle_without_tunnelling": {"enthalpy_at_298_K_kJ_per_mol": {"ωB97M-V": 4.4, "PBE0-D3(BJ)": -0.7, "r²SCAN-D4": -7.1, "ωB97M(2)": 1.4, "CCSD(T)": 1.0}, "agreement": "The 5 values disagree on its sign. They span 11 kJ/mol, or 262% of ωB97M-V's.", "its_parts_kJ_per_mol": {"ωB97M-V electronic energy": 8.3, "spin–orbit shift": 0.0, "PBE0-D3(BJ) zero-point energy": 3.2, "heating to 298 K": -7.1}, "PBE0-D3(BJ)_entropy_at_298_K_J_per_mol_K": -164, "ωB97M-V_Gibbs_energy_at_1_bar_kJ_per_mol": {"298 K": 53, "500 K": 85, "700 K": 117}, "D3(BJ)_dispersion's_part_of_PBE0's_value_kJ_per_mol": -15.7}, "saddle_in_PBE0-D3(BJ)": {"imaginary_wavenumber_cm⁻¹": 515, "breaking": [{"bond": "O–H", "length_Å": 1.108, "order": 0.51}, {"bond": "Ti–N", "length_Å": 2.101, "order": 0.53}], "forming": [{"bond": "N–H", "length_Å": 1.405, "order": 0.33}, {"bond": "Ti–O", "length_Å": 2.262, "order": 0.25}], "moving_hydrogen's_intrinsic_charge_e": 0.34, "centre's_intrinsic_charge_e": 1.36, "atoms_Å": "Ti 0.000 0.000 0.000; C -0.702 -0.199 -2.886; N -1.027 0.276 -1.571; C -2.247 1.029 -1.528; H -1.487 -0.857 -3.285; H -0.582 0.631 -3.599; H 0.231 -0.764 -2.868; H -2.205 1.921 -2.172; H -2.463 1.378 -0.513; H -3.111 0.432 -1.860; C 0.960 -2.745 0.446; N 1.207 -1.457 -0.161; C 2.447 -1.455 -0.892; H 1.756 -3.005 1.159; H 0.006 -2.756 0.971; H 0.933 -3.541 -0.312; H 2.632 -0.478 -1.335; H 2.433 -2.202 -1.701; H 3.298 -1.708 -0.242; C 1.193 2.499 -1.256; N 1.229 1.435 -0.291; C 2.337 1.594 0.617; H 0.364 2.360 -1.947; H 2.125 2.542 -1.840; H 1.078 3.483 -0.774; H 2.399 0.755 1.312; H 3.292 1.640 0.072; H 2.261 2.520 1.207; C 0.215 0.058 3.064; N -0.538 0.584 1.946; C -0.881 1.972 2.141; H 0.447 -0.998 2.905; H 1.162 0.591 3.221; H -0.358 0.134 3.999; H -1.460 2.355 1.297; H -1.489 2.111 3.046; H 0.008 2.609 2.240; O -1.705 -1.204 0.871; H -1.503 -0.364 1.565; H -2.554 -1.148 0.433"}}, "rates": {"method": "Transition-state theory for this one path, with no tunnelling or recrossing, for a free precursor molecule in 100 Pa of the co-reactant. It's capped where the step or its reverse would outrun the collisions of hard spheres 5 Å across. Where the two bind by over about 90 kJ/mol, most of the precursor can be held as their complex, and reacts more slowly than this. It's the forward rate alone, in the high-pressure limit, so a small molecule at a reactor's pressure can be far slower, and a surface far faster. The rates aren't checked against measurements, and an error of 10 kJ/mol changes one 8-fold at 300 °C. The methods share their entropies, whose error can be tenfold too, and isn't in the spread.", "200 °C": {"log10_of_the_rate_per_s": {"ωB97M-V": 1.0, "PBE0-D3(BJ)": 1.6, "r²SCAN-D4": 2.3, "ωB97M(2)": 1.4, "CCSD(T)": 1.4}, "spread_across_methods_in_powers_of_ten": 1.3, "in_ωB97M-V": {"set_by": "the saddle", "ΔH_kJ_per_mol": 4, "log10_of_the_prefactor_of_exp(−ΔH/RT)_per_s": 1.5}}, "300 °C": {"log10_of_the_rate_per_s": {"ωB97M-V": 1.2, "PBE0-D3(BJ)": 1.7, "r²SCAN-D4": 2.3, "ωB97M(2)": 1.5, "CCSD(T)": 1.6}, "spread_across_methods_in_powers_of_ten": 1.0, "in_ωB97M-V": {"set_by": "the saddle", "ΔH_kJ_per_mol": 4, "log10_of_the_prefactor_of_exp(−ΔH/RT)_per_s": 1.7}}, "400 °C": {"log10_of_the_rate_per_s": {"ωB97M-V": 1.4, "PBE0-D3(BJ)": 1.8, "r²SCAN-D4": 2.3, "ωB97M(2)": 1.6, "CCSD(T)": 1.7}, "spread_across_methods_in_powers_of_ten": 0.9, "in_ωB97M-V": {"set_by": "the saddle", "ΔH_kJ_per_mol": 5, "log10_of_the_prefactor_of_exp(−ΔH/RT)_per_s": 1.8}}}, "species": [{"species": "Ti(NMe2)4", "name": "tetrakis(dimethylamido)titanium (TDMAT)", "formula": "C8H24N4Ti", "spin": "singlet", "starts_relaxed": {"by the learned potential": 32, "by DFT, until clearly higher": 1}, "in_PBE0-D3(BJ)": {"bonds_to_the_centre": [{"ligand": "NMe2", "count": 4, "distances_Å": {"Ti–N": 1.903}, "bond_order": 0.95, "relaxed_force_constant_N_per_m": 297, "ligand's_intrinsic_charge_e": -0.33}], "angles_degrees": {"N–Ti–N": [109, 110]}, "centre's_charge_e": {"intrinsic": 1.33, "Bader": 2.12}, "dipole_moment_D": 0.01, "highest_filled_level_eV": -5.78, "orbital_gap_eV": 5.34, "zero_point_energy_kJ_per_mol": 855.4, "entropy_at_298_K_J_per_mol_K": 607, "strongest_harmonic_infrared_bands_[cm⁻¹,km/mol]": [[601, 274], [993, 619], [1292, 217], [2964, 1028], [2997, 401]], "atoms_Å": "Ti 0.000 0.000 0.000; C -1.361 -0.550 -2.479; N -1.520 -0.034 -1.143; C -2.874 0.354 -0.856; H -2.006 -1.423 -2.659; H -1.615 0.203 -3.240; H -0.328 -0.861 -2.655; H -3.223 1.143 -1.538; H -2.958 0.728 0.165; H -3.569 -0.493 -0.962; C 0.162 -2.879 -0.083; N 0.926 -1.658 -0.118; C 2.335 -1.890 -0.283; H 0.453 -3.517 0.764; H -0.906 -2.666 0.014; H 0.300 -3.472 -0.999; H 2.879 -0.946 -0.318; H 2.549 -2.435 -1.215; H 2.746 -2.490 0.542; C 1.137 2.187 -1.745; N 1.159 1.412 -0.535; C 2.191 1.835 0.377; H 0.338 1.847 -2.404; H 2.087 2.108 -2.294; H 0.972 3.255 -1.540; H 2.161 1.245 1.298; H 3.194 1.717 -0.060; H 2.080 2.893 0.657; C -0.596 -0.659 2.886; N -0.565 0.277 1.796; C -0.994 1.596 2.184; H -0.255 -1.642 2.559; H 0.053 -0.338 3.715; H -1.610 -0.770 3.296; H -0.932 2.290 1.341; H -2.036 1.597 2.539; H -0.374 2.004 2.996"}}, {"species": "H2O", "name": "water", "formula": "H2O", "smiles": "O", "spin": "singlet"}, {"species": "Ti(NMe2)3(OH)", "name": "tris(dimethylamido)(hydroxo)titanium", "formula": "C6H19N3OTi", "spin": "singlet", "starts_relaxed": {"by the learned potential": 32, "by DFT, until clearly higher": 1}, "in_PBE0-D3(BJ)": {"bonds_to_the_centre": [{"ligand": "NMe2", "count": 3, "distances_Å": {"Ti–N": 1.894}, "bond_order": 0.97, "relaxed_force_constant_N_per_m": 306, "ligand's_intrinsic_charge_e": -0.31}, {"ligand": "OH", "count": 1, "distances_Å": {"Ti–O": 1.833}, "bond_order": 0.88, "relaxed_force_constant_N_per_m": 293, "ligand's_intrinsic_charge_e": -0.46}], "angles_degrees": {"N–Ti–N": [106, 107, 108], "N–Ti–O": [111, 112, 113]}, "centre's_charge_e": {"intrinsic": 1.37, "Bader": 2.17}, "dipole_moment_D": 1.07, "highest_filled_level_eV": -5.94, "orbital_gap_eV": 5.53, "zero_point_energy_kJ_per_mol": 675.5, "entropy_at_298_K_J_per_mol_K": 562, "strongest_harmonic_infrared_bands_[cm⁻¹,km/mol]": [[605, 217], [720, 161], [994, 431], [2970, 680], [3005, 254]], "atoms_Å": "Ti 0.000 0.000 0.000; C 1.227 0.940 2.587; N 0.289 1.105 1.511; C -0.498 2.307 1.633; H 0.715 0.861 3.558; H 1.917 1.793 2.658; H 1.817 0.034 2.445; H -1.178 2.415 0.784; H 0.136 3.205 1.663; H -1.105 2.301 2.549; C -2.117 -1.799 -0.706; N -1.464 -1.128 0.391; C -2.096 -1.384 1.656; H -1.632 -1.557 -1.655; H -3.173 -1.505 -0.790; H -2.088 -2.891 -0.584; H -2.076 -2.455 1.905; H -1.585 -0.842 2.452; H -3.151 -1.074 1.651; C 2.739 -0.469 -0.494; N 1.505 -1.131 -0.150; C 1.647 -2.553 -0.013; H 3.141 -0.822 -1.454; H 2.592 0.613 -0.575; H 3.513 -0.634 0.270; H 2.012 -3.016 -0.942; H 0.689 -3.006 0.240; H 2.366 -2.811 0.778; O -0.326 0.987 -1.510; H 0.118 1.145 -2.340"}}, {"species": "HNMe2", "name": "dimethylamine", "formula": "C2H7N", "smiles": "CNC", "spin": "singlet"}], "run_times": ["search over shapes, conformers and spins, with the learned potential OrbMol-v2, 4 runs (3 to 37 atoms): 13 to 394 s each on 4 vCPUs (AMD EPYC).", "PBE0-D3(BJ) relaxations and vibrations, in the DFT code, 2 runs (30 to 37 atoms): 169 to 271 s each on 16 vCPUs (AMD EPYC).", "single points in four functionals, with PBE0's charges and bond orders, in the DFT code, 3 runs (30 to 40 atoms): 147 to 208 s each on 16 vCPUs (AMD EPYC).", "PBE0-D3(BJ) relaxations and vibrations, in the DFT code, 2 runs (3 to 10 atoms): 7 to 17 s each on 4 vCPUs (AMD EPYC).", "single points in four functionals, with PBE0's charges and bond orders, in the DFT code, 2 runs (3 to 10 atoms): 13 to 28 s each on 4 vCPUs (AMD EPYC).", "CCSD(T) in a triple-zeta basis, and MP2 in a quadruple-zeta one, in the DFT code (37 atoms): 105 s on one H100.", "CCSD(T) in a triple-zeta basis, and MP2 in a quadruple-zeta one, in the DFT code (3 atoms): 3 s on 4 vCPUs (AMD EPYC).", "CCSD(T) in a triple-zeta basis, and MP2 in a quadruple-zeta one, in the DFT code, 2 runs (30 to 40 atoms): 52 to 114 s each on one H200.", "CCSD(T) in a triple-zeta basis, and MP2 in a quadruple-zeta one, in the DFT code (10 atoms): 11 s on 8 vCPUs (AMD EPYC).", "search for the saddle point, with the learned potential OrbMol-v2 (40 atoms): 1,999 s on 4 vCPUs (AMD EPYC).", "PBE0-D3(BJ) saddle search and vibrations, in the DFT code (40 atoms): 230 s on 16 vCPUs (AMD EPYC)."]}